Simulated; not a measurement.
{"series": "the passivants of one O vacancy (at O191, a vacancy of O) in a stack of SiO₂ on Si(001) (model 2), by the passivant", "what_changes": "the passivant", "about": "These values are gathered from the members' own records, and the series may have further members that aren't given here. A pair of members is compared in the methods that have both. The methods disagree on it if two put it in opposite orders, each by more than any stated margin, and it's otherwise too close to tell if one is within that margin. Signs are counted likewise. A percentage is null where the mean size is within the margin. Agreement between methods doesn't show that they're right.", "quantities": [{"quantity": "the binding energy against the free atoms or radicals, in eV, with the Fermi level at mid-gap in Si", "methods_and_checks": ["Plane-wave PAW DFT, with waves that fade out about a cutoff of 510 eV and end at 561, the one k-point (¼, ¼, ¼) and 0.01 eV of Gaussian smearing. The meta-GGA r²SCAN and the screened hybrid HSE06 each relaxed all the atoms, at a fixed lattice. The learned potential PET-MAD proposed the forms. Each defect is in its lowest held charge, and a group such as OH is whole unless a note says otherwise. A layer's band edges are calculated apart, in the same functional on a k-mesh, and lined up by the potential at its inner atoms. They are the bulk material's, and lack a thin layer's confinement, though a monolayer's are those of the lone sheet. A crystal's have r²SCAN's shift from spin–orbit coupling, which nothing else has, and a glass's lie in the tails of its bands. Against 10 measured activation energies of H₂'s reaction with dangling bonds and of the H's loss, with zero-point terms, HSE06 was 0.35 eV off on average (16% of their size). That missed our marks, but beat predicting no change between like cases. The others' mean misses were: HISS 0.36 eV (17%), r²SCAN 0.39 eV (18%). At the Si and Ge of a channel, its barriers counted from H₂ in the gas were on average 0.33 eV too low (21%), and its energies to free an H atom 0.48 eV too high (18%). Some of the measured barriers count from H₂ dissolved in the oxide, which could move that first error by 0.1 eV (6%) either way. Those are all in Si, SiGe, SiC or SiO₂, and no other material's, passivant's or step's energy was checked. r²SCAN's anharmonic X–H stretches were on average 2.6% from 12 measured ones, some of them on free surfaces. That failed our check, as it did no better between like cases than predicting no change. Against 10 measured levels of dangling bonds at Si and SiC under SiO₂, HSE06 was 0.58 eV off on average (28% of the gap). That failed our check, as it did no better between like cases than predicting no change. On Si its +1/0 levels were on average 0.31 eV too low (28%), and its 0/−1 levels 0.13 eV too high (12%). On SiC those of a C adatom over a second-layer C, which may not be the measured centre, were 2.01 eV too high (62%). Against 46 measured levels of main-group defects in bulk crystals, placed in the middle of such stacks' channels, HSE06 gave a value for 43, and was 0.13 eV off on average (7% of the gap). That missed our marks, but beat predicting no change between like cases. Against 24 measured levels of transition metals placed likewise, HSE06 was 0.18 eV off on average (13% of the gap). That passed our check. Against 9 measured levels in insulators, which are less surely assigned, HSE06 gave a value for 7, and was 0.54 eV off on average (8% of the insulator's calculated gap), mostly too low. That missed our marks, but beat predicting no change between like cases. Against 36 measured valence offsets at insulators, HSE06 was 0.73 eV off on average (36% of their size), mostly too low. That missed our marks, but beat predicting no change between like cases. HSE06's isotropic hyperfine couplings were a median of 22% from 9 measured ones. That missed our marks, but beat predicting no change between like cases. For SiO₂ on Si(001) (model 2), the HSE06 barrier for holes from Si into amorphous SiO₂, as a mean over its interfaces, is 0.73 eV (16%) under the median of 4 laboratories' measurements. For SiO₂ on Si(001) (model 2), the HSE06 barrier for electrons from the valence edge of Si into amorphous SiO₂, as a mean over its interfaces, is 0.51 eV (12%) under the median of 2 laboratories' measurements. "], "members": [{"member": "2 F", "HSE06": 10.03, "HISS": 10.35, "r²SCAN": 10.49}, {"member": "2 H", "note": "In HSE06's charge +2 the passivant has left the vacancy's neighbours, and bonds only to O221 and O190. That charge's energies and levels are those of the open vacancy with the passivant beside it. In HSE06's charge +1 the passivant has left the vacancy's neighbours, and bonds only to O221 and O190. That charge's energies and levels are those of the open vacancy with the passivant beside it.", "HSE06": 5.03, "HISS": 5.2, "r²SCAN": 5.2}, {"member": "NH", "note": "With the passivant: In charge 0 the atoms ended in different forms in HSE06 and r²SCAN, so part of their difference is one of structure.", "HSE06": 5.65, "HISS": 5.78, "r²SCAN": 5.83}], "agreement": {"margin": 0.05, "all methods": {"on_each_member's_sign": {"agree": 3, "disagree": 0}, "on_each_pair's_order": {"agree": 3, "disagree": 0}}, "HISS against HSE06": {"on_each_member's_sign": {"agree": 3, "disagree": 0}, "on_each_pair's_order": {"agree": 3, "disagree": 0}, "mean_difference": 0.207, "mean_absolute_difference_as_percent_of_the_mean_size": 3.0, "mean_absolute_difference_in_changes_between_members_as_percent_of_their_mean_size": 3.8}, "r²SCAN against HSE06": {"on_each_member's_sign": {"agree": 3, "disagree": 0}, "on_each_pair's_order": {"agree": 3, "disagree": 0}, "mean_difference": 0.27, "mean_absolute_difference_as_percent_of_the_mean_size": 3.9, "mean_absolute_difference_in_changes_between_members_as_percent_of_their_mean_size": 5.8}}}, {"quantity": "the energy that passivation takes up, in eV, with atoms exchanged with their elements and the Fermi level at mid-gap in Si", "methods_and_checks": ["Plane-wave PAW DFT, with waves that fade out about a cutoff of 510 eV and end at 561, the one k-point (¼, ¼, ¼) and 0.01 eV of Gaussian smearing. The meta-GGA r²SCAN and the screened hybrid HSE06 each relaxed all the atoms, at a fixed lattice. The learned potential PET-MAD proposed the forms. Each defect is in its lowest held charge, and a group such as OH is whole unless a note says otherwise. A layer's band edges are calculated apart, in the same functional on a k-mesh, and lined up by the potential at its inner atoms. They are the bulk material's, and lack a thin layer's confinement, though a monolayer's are those of the lone sheet. A crystal's have r²SCAN's shift from spin–orbit coupling, which nothing else has, and a glass's lie in the tails of its bands. Against 10 measured activation energies of H₂'s reaction with dangling bonds and of the H's loss, with zero-point terms, HSE06 was 0.35 eV off on average (16% of their size). That missed our marks, but beat predicting no change between like cases. The others' mean misses were: HISS 0.36 eV (17%), r²SCAN 0.39 eV (18%). At the Si and Ge of a channel, its barriers counted from H₂ in the gas were on average 0.33 eV too low (21%), and its energies to free an H atom 0.48 eV too high (18%). Some of the measured barriers count from H₂ dissolved in the oxide, which could move that first error by 0.1 eV (6%) either way. Those are all in Si, SiGe, SiC or SiO₂, and no other material's, passivant's or step's energy was checked. r²SCAN's anharmonic X–H stretches were on average 2.6% from 12 measured ones, some of them on free surfaces. That failed our check, as it did no better between like cases than predicting no change. Against 10 measured levels of dangling bonds at Si and SiC under SiO₂, HSE06 was 0.58 eV off on average (28% of the gap). That failed our check, as it did no better between like cases than predicting no change. On Si its +1/0 levels were on average 0.31 eV too low (28%), and its 0/−1 levels 0.13 eV too high (12%). On SiC those of a C adatom over a second-layer C, which may not be the measured centre, were 2.01 eV too high (62%). Against 46 measured levels of main-group defects in bulk crystals, placed in the middle of such stacks' channels, HSE06 gave a value for 43, and was 0.13 eV off on average (7% of the gap). That missed our marks, but beat predicting no change between like cases. Against 24 measured levels of transition metals placed likewise, HSE06 was 0.18 eV off on average (13% of the gap). That passed our check. Against 9 measured levels in insulators, which are less surely assigned, HSE06 gave a value for 7, and was 0.54 eV off on average (8% of the insulator's calculated gap), mostly too low. That missed our marks, but beat predicting no change between like cases. Against 36 measured valence offsets at insulators, HSE06 was 0.73 eV off on average (36% of their size), mostly too low. That missed our marks, but beat predicting no change between like cases. HSE06's isotropic hyperfine couplings were a median of 22% from 9 measured ones. That missed our marks, but beat predicting no change between like cases. For SiO₂ on Si(001) (model 2), the HSE06 barrier for holes from Si into amorphous SiO₂, as a mean over its interfaces, is 0.73 eV (16%) under the median of 4 laboratories' measurements. For SiO₂ on Si(001) (model 2), the HSE06 barrier for electrons from the valence edge of Si into amorphous SiO₂, as a mean over its interfaces, is 0.51 eV (12%) under the median of 2 laboratories' measurements. "], "members": [{"member": "2 F", "HSE06": -8.47, "HISS": -9.05, "r²SCAN": -8.78}, {"member": "2 H", "note": "In HSE06's charge +2 the passivant has left the vacancy's neighbours, and bonds only to O221 and O190. That charge's energies and levels are those of the open vacancy with the passivant beside it. In HSE06's charge +1 the passivant has left the vacancy's neighbours, and bonds only to O221 and O190. That charge's energies and levels are those of the open vacancy with the passivant beside it.", "HSE06": -0.5, "HISS": -0.68, "r²SCAN": -0.53}, {"member": "NH", "note": "With the passivant: In charge 0 the atoms ended in different forms in HSE06 and r²SCAN, so part of their difference is one of structure.", "HSE06": -2.18, "HISS": -2.48, "r²SCAN": -2.37}], "agreement": {"margin": 0.05, "all methods": {"on_each_member's_sign": {"agree": 3, "disagree": 0}, "on_each_pair's_order": {"agree": 3, "disagree": 0}}, "HISS against HSE06": {"on_each_member's_sign": {"agree": 3, "disagree": 0}, "on_each_pair's_order": {"agree": 3, "disagree": 0}, "mean_difference": -0.353, "mean_absolute_difference_as_percent_of_the_mean_size": 9.5, "mean_absolute_difference_in_changes_between_members_as_percent_of_their_mean_size": 5.0}, "r²SCAN against HSE06": {"on_each_member's_sign": {"agree": 3, "disagree": 0}, "on_each_pair's_order": {"agree": 3, "disagree": 0}, "mean_difference": -0.177, "mean_absolute_difference_as_percent_of_the_mean_size": 4.8, "mean_absolute_difference_in_changes_between_members_as_percent_of_their_mean_size": 3.5}}}]}